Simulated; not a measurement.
{"material": "amorphous Ge₃₇Sb₃₃Se₃₀", "family": "selector and phase-change alloys", "design": {"base": "Ge", "second": "Se", "second_percent": 30, "third": "Sb", "third_percent": 33, "fourth": null, "fourth_percent": 0}, "nominal_atomic_percent": {"Ge": 37.0, "Sb": 33.0, "Se": 30.0}, "method": "One cell of this glass, which learned potentials quenched from the melt and DFT then relaxed. One cell's values scatter about the glass's. The melts were cooled under a load, which was chosen to bring six trial glasses near their measured densities. So fast a quench leaves more disorder than a real glass has, and the composition may really crystallise or unmix. VASP then calculated the cells in r²SCAN+rVV10 at one k-point, without spin. A cell counts as relaxed if no force is over 0.15 eV/Å. A learned potential proposes how the ions follow a strain or a field, and directions in which it slides are pinned. That can leave one cell's modulus a fifth too high. The moduli are Voigt's averages, an upper bound. Neighbours are counted within 0.4 Å of the sum of their covalent radii but not across four-membered rings, and their means are over the atoms. The mean bond length averages each kind of bond's median. The formation energy is from the elements' crystals and molecules, whose runs had their own cutoff and k-meshes, with no correction. The electrons' responses are plain r²SCAN's. The spectrum is of independent electrons on a finer mesh, with the empty bands raised by HSE06's shift. Tauc's line is fitted where α is 100,000 to 400,000 per cm. The index is at 1550 nm, from that spectrum alone. The index leaves out the defects' absorption, below the Tauc gap or under 0.25 eV in r²SCAN. A nearly gapless cell's index can be a fifth from the others'.", "check_against_measurements": {"summary": "Against measurements on chalcogenide films and glasses, this method's mean error, and its root-mean-square error in a change, were: density 3% low and 4% (32 cases, and 1 with no value); Young's modulus 14% low and 20% (32 cases); index 7% high and 11% (18 cases); dielectric constant κ 4% high and 24% (8 cases, and 2 with no value); Tauc gap 22% low and 29% (27 cases). Over amorphous materials of all sorts, they were 1% high and 2% for 50 bond lengths, and 1% high and 13% for 53 coordination numbers. Between like materials the Tauc gap did no better than predicting no change. There were too few cases to judge dielectric constant κ. No formation energy or thermal conductivity was compared.", "properties": {"density": {"bar": "met", "least_change_taken_as_resolved": "10%"}, "Young's modulus": {"bar": "missed, with an error in a change of 20%, against a bar of 13% and 44% for predicting no change", "least_change_taken_as_resolved": "22%"}, "refractive index": {"bar": "missed, with an error in a change of 11%, against a bar of 3.5% and 22% for predicting no change", "least_change_taken_as_resolved": "13%"}, "mean bond length": {"bar": "missed, with an error in a change of 2.7% among films, against a bar of 2% and 22% for predicting no change", "least_change_taken_as_resolved": "4%"}, "mean coordination number": {"bar": "missed, with an error in a change of 13% (15% among films), against a bar of 10% and 69% for predicting no change", "least_change_taken_as_resolved": "17%"}}, "failed": {"Tauc gap, between like materials": "an error in a change of 29%, against a bar of 9% and 24% for predicting no change"}}, "atoms_in_the_cell": {"Ge": 38, "Sb": 34, "Se": 31}, "density_g_per_cm3": 5.008, "youngs_modulus_gpa": 25.043, "mean_coordination": 3.184, "mean_bond_length_angstrom": 2.599, "formation_energy_ev_per_atom": 0.008, "refractive_index": 4.422, "tauc_gap_ev": 0.504, "bulk_modulus_gpa": 19.278, "shear_modulus_gpa": 9.756, "hse06_gap_between_levels_at_gamma_ev": 0.712, "failures": ["It gave no response to a field. The electrons didn't reach self-consistency."], "structure_from_the_learned_potential": {"cubic_cell_side_angstrom": 14.394, "positions_angstrom": {"Ge": [[7.106, 14.226, 8.938], [0.496, 11.185, 11.113], [1.009, 4.585, 14.253], [8.827, 2.393, 3.386], [3.695, 5.993, 5.378], [2.195, 0.173, 13.743], [7.451, 5.381, 5.22], [1.615, 7.958, 12.402], [8.567, 10.624, 8.606], [8.807, 2.951, 8.009], [0.494, 4.579, 11.901], [7.668, 1.722, 12.033], [0.696, 11.055, 5.324], [7.542, 0.068, 1.051], [3.083, 7.305, 1.971], [0.623, 0.785, 11.994], [0.166, 3.064, 8.794], [4.939, 3.523, 2.428], [13.532, 9.189, 4.712], [0.643, 4.111, 3.267], [12.314, 11.796, 2.807], [1.118, 13.898, 8.29], [7.57, 10.135, 5.036], [12.544, 4.758, 11.286], [1.541, 11.578, 7.593], [9.321, 6.935, 7.742], [8.244, 12.724, 7.4], [5.336, 1.032, 1.73], [14.115, 4.664, 5.509], [14.37, 13.485, 10.412], [1.939, 6.208, 10.667], [2.947, 5.136, 3.203], [11.017, 13.232, 1.075], [13.895, 0.823, 1.155], [9.779, 5.781, 4.303], [11.508, 4.485, 5.565], [4.712, 0.324, 13.783], [2.519, 6.501, 14.17]], "Sb": [[2.876, 10.3, 11.979], [9.729, 7.248, 10.504], [3.401, 0.704, 8.717], [4.194, 10.985, 7.65], [4.861, 5.652, 13.327], [10.207, 11.118, 4.615], [1.88, 9.719, 1.814], [1.387, 1.631, 2.841], [5.894, 7.73, 10.264], [2.236, 8.072, 6.186], [4.469, 5.197, 10.515], [0.253, 1.494, 6.638], [12.343, 12.083, 7.885], [12.587, 7.212, 10.309], [11.174, 8.731, 5.872], [9.655, 9.699, 11.993], [3.034, 1.837, 6.017], [6.199, 10.378, 2.481], [1.017, 5.512, 8.106], [8.384, 8.244, 14.128], [3.426, 8.927, 9.485], [4.904, 12.89, 9.737], [13.364, 8.077, 12.975], [6.761, 4.745, 0.895], [11.941, 2.971, 9.411], [2.66, 2.624, 0.521], [3.605, 4.334, 7.448], [4.261, 11.753, 0.792], [3.031, 10.267, 4.342], [5.662, 8.418, 13.25], [13.3, 9.402, 2.105], [8.955, 5.405, 12.652], [5.744, 7.571, 1.81], [1.933, 2.672, 10.753]], "Se": [[6.613, 1.806, 7.743], [9.627, 4.497, 2.337], [10.121, 2.486, 5.609], [13.722, 4.995, 1.474], [6.734, 12.349, 5.665], [7.601, 10.776, 10.778], [8.353, 10.486, 1.04], [10.911, 10.077, 8.797], [10.346, 7.92, 3.47], [0.082, 10.142, 8.946], [4.26, 13.547, 2.759], [8.968, 13.326, 2.541], [10.346, 13.237, 6.306], [5.272, 1.762, 11.973], [11.849, 0.827, 2.292], [6.551, 3.29, 4.477], [8.658, 0.024, 10.731], [0.341, 7.083, 4.624], [8.06, 3.752, 10.84], [11.424, 5.153, 7.895], [5.809, 7.115, 4.91], [8.844, 1.616, 14.105], [6.4, 12.932, 13.787], [13.878, 12.873, 4.347], [12.026, 13.562, 9.979], [11.284, 4.572, 13.305], [0.788, 13.16, 0.694], [13.249, 1.593, 13.351], [7.491, 5.162, 7.643], [7.423, 8.916, 7.439], [13.162, 10.632, 12.633]]}}, "structure_relaxed_by_dft": {"cubic_cell_side_angstrom": 14.58, "positions_angstrom": {"Ge": [[7.145, 14.294, 8.835], [0.564, 11.244, 11.329], [1.024, 4.716, 14.406], [8.56, 2.442, 3.488], [3.792, 6.363, 5.481], [2.451, 0.383, 13.957], [7.557, 5.462, 5.464], [1.615, 7.98, 12.614], [8.764, 10.73, 8.776], [8.849, 2.763, 8.003], [0.521, 4.733, 12.002], [7.936, 1.592, 11.962], [0.691, 11.427, 5.43], [7.827, 14.512, 0.781], [2.68, 7.607, 2.059], [0.785, 0.824, 12.219], [14.524, 2.983, 8.806], [4.788, 3.859, 2.596], [13.855, 9.436, 4.889], [0.687, 4.37, 3.377], [12.476, 11.992, 2.942], [1.115, 14.124, 8.508], [7.972, 9.925, 5.114], [12.714, 4.696, 11.487], [1.636, 11.857, 7.726], [9.478, 6.839, 7.991], [8.312, 12.703, 7.402], [6.008, 1.431, 1.597], [14.069, 3.948, 5.519], [0.214, 13.588, 10.716], [1.462, 6.606, 10.561], [2.943, 5.484, 3.344], [11.381, 13.406, 1.066], [14.252, 0.93, 1.171], [9.923, 5.662, 4.535], [11.543, 4.205, 5.77], [4.994, 0.488, 13.991], [2.55, 6.621, 14.405]], "Sb": [[2.891, 10.325, 12.296], [9.868, 7.136, 10.786], [3.422, 0.805, 8.903], [4.255, 11.109, 7.813], [4.86, 5.618, 13.455], [10.487, 11.148, 4.804], [1.588, 10.046, 1.723], [1.494, 1.881, 2.862], [5.707, 7.572, 9.913], [2.596, 8.648, 6.15], [3.949, 5.315, 10.31], [0.167, 1.427, 6.613], [12.604, 12.268, 8.258], [12.77, 7.18, 10.516], [11.553, 8.806, 6.111], [9.684, 9.673, 12.122], [2.959, 2.012, 6.209], [6.521, 10.421, 2.613], [0.224, 5.44, 7.678], [8.282, 8.188, 14.128], [3.312, 9.099, 9.64], [4.952, 13.078, 9.775], [13.526, 8.142, 13.202], [6.415, 5.655, 1.336], [11.999, 2.799, 9.695], [2.768, 2.842, 0.554], [3.03, 4.698, 7.485], [4.607, 12.227, 1.306], [2.932, 10.795, 4.121], [5.682, 8.309, 12.802], [13.398, 9.547, 2.285], [9.073, 5.239, 12.932], [5.16, 8.234, 1.357], [1.778, 2.76, 10.749]], "Se": [[6.634, 1.651, 7.617], [9.663, 4.446, 2.535], [10.05, 2.282, 5.659], [13.959, 5.173, 1.514], [6.91, 12.107, 5.632], [7.621, 10.707, 10.879], [8.5, 10.39, 0.955], [11.103, 10.289, 9.093], [10.746, 7.769, 3.802], [0.128, 10.358, 9.046], [4.943, 14.286, 2.916], [9.232, 13.446, 2.34], [10.475, 13.234, 6.434], [5.543, 1.644, 11.953], [12.184, 0.827, 2.28], [6.5, 3.502, 4.641], [8.825, 14.517, 10.518], [0.596, 7.464, 5.043], [8.511, 3.653, 10.912], [11.418, 4.864, 8.128], [6.016, 7.259, 5.135], [9.244, 1.281, 13.918], [6.284, 12.908, 13.921], [13.977, 13.201, 4.457], [12.396, 13.669, 10.419], [11.492, 4.65, 13.554], [1.095, 13.532, 0.761], [13.527, 1.563, 13.531], [7.599, 5.094, 7.854], [7.825, 8.933, 7.541], [13.288, 10.665, 12.698]]}}, "run_times": ["melt and quench on a learned NEP in LAMMPS, and an anneal on PET-MAD-S 1.6, 6 runs (97 to 103 atoms): 956 to 1,255 s each on 4 vCPUs (AMD EPYC).", "r²SCAN+rVV10 relaxation in VASP, 6 runs (97 to 103 atoms): 466 to 1,621 s each on 16 vCPUs (AMD EPYC, Intel Xeon).", "a step, with no result, 4 runs: 59 to 5,056 s each on 16 vCPUs (AMD EPYC, Intel Xeon).", "r²SCAN+rVV10 elastic constants in VASP, 6 runs (97 to 103 atoms): 601 to 1,697 s each on 16 vCPUs (AMD EPYC, Intel Xeon).", "HSE06 levels in VASP, 4 runs (97 to 103 atoms): 131 to 219 s each on 16 vCPUs (AMD EPYC, Intel Xeon).", "r²SCAN optical spectrum in VASP, 4 runs (97 to 103 atoms): 384 to 558 s each on 16 vCPUs (AMD EPYC)."]}